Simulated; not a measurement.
{"formula": "AgAsO3", "space_group": "C2/m", "property": "band gap under pressure", "method": {"name": "r²SCAN, from cells of slightly less and more volume with the shape and atoms relaxed, at 0 K", "program": "dft", "known_error": "In our tests of r²SCAN on nine mostly stiff crystals without moments, the gap's dE/d ln V was on average 1.0 eV from the measured one and its dE/dP 7 meV per GPa, though a soft crystal's error per GPa can be many times that."}, "notes": ["The remaining notes are on the crystal's structure and ground state.", "r²SCAN puts Cu's and Ag's filled d levels too high, so such a compound's gap is typically 0.8 to 1.5 eV too narrow, and can close."], "caution": "Some of these results are doubtful; see the notes after them.", "values": {"gap_slope_with_pressure_meV_per_GPa": 7.3, "gap_slope_with_log_volume_eV": -0.86, "least_direct_gap_slope_with_log_volume_eV": -0.86, "hydrostatic_bulk_modulus_GPa": 117}, "structure": {"cell": {"a": 4.998, "b": 8.443, "c": 6.243, "beta": 112.3}, "sites": [["Ag", "4i", 0.2101, 0, 0.4165], ["As", "4g", 0, 0.3299, 0], ["O", "4i", 0.3041, 0, 0.8196], ["O", "8j", 0.2218, 0.3085, 0.8219]], "relaxed_in": "r²SCAN", "starting_structure": "a calculated one from the Open Quantum Materials Database"}, "ground_state": {"method": "r²SCAN", "program": "dft", "energy_above_hull_meV_per_atom": 7, "band_gap_eV": 0.87, "magnetic_order": "none"}, "notes_on_the_results": {"notes": ["With 2% less and more volume (steps of 0.02 in ln V), and the shape and atoms relaxed, the pressure changes by +2.47 and −2.20 GPa, which is a bulk modulus of 117 GPa. Each 1% of volume changes a by 0.14%, b by 0.30% and c by 0.41%, and the angles too.", "The r²SCAN gap changes by +17 meV when squeezed and by −17 meV when stretched, so dE/d ln V is −0.86 eV and dE/dP is 7.3 meV per GPa.", "The gap stays direct, so the least direct gap has nearly the same slope.", "In this method a strain lowers the structure's energy, so it is mechanically unstable, and these results are for it with its symmetry kept.", "A slope of under 1 eV in the volume is within the method's error, so even its sign is unsure.", "The remaining notes are on the crystal's structure and ground state.", "The crystal lies 7 meV per atom above another structure of this formula, one from the Materials Project in space group R-3."]}, "run_times": {"this_property": ["r²SCAN relaxation in a fixed cell, 9 runs (10 atoms, 384 k-points): from 11 s (2 steps) to 23 s (5 steps) on 16 vCPUs (AMD EPYC), summing to 2.4 min.", "r²SCAN single point with band energies, 3 runs (10 atoms, 192 k-points): from 14 s (bands at 77 k-points) to 16 s (bands at 76 k-points) on 4 vCPUs (AMD EPYC), summing to 44 s.", "Together these used 42 vCPU-minutes."]}}